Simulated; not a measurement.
{"formula": "Cu3SnF8", "space_group": "C222", "property": "surface energy and work function", "of": {"face": "(1 1 0)", "termination": "half a plane of Cu, with F at 1.11 Å beneath it as cut"}, "method": {"name": "r²SCAN on a slab", "program": "dft", "known_error": "In our r²SCAN tests on four faces of Fe and Ni, work functions were 0.25 to 1.0 eV too low, and Fe's mean surface energy matched measurement; other magnets' are untested."}, "notes": ["The slab was started in the crystal's magnetic order, and no other was tried at the face.", "The surface stress is rough: in our test on one face of a metal, it went from 0.8 to 1.9 N/m with the mesh and the thickness.", "The moments are sizes, for each element's outermost atoms, however deep those lie. Each is within a sphere whose radius is about 0.4 of its atom's shortest bond, so a change in that bond at the face changes the value by that alone.", "The cut leaves half of one plane on each side, and a face that ends in a whole plane can have very different values.", "The cut breaks 8.3 Cu–F (2.04 to 2.33 Å) bonds per nm², for the two new faces together.", "The slab is bare and stoichiometric. A learned potential (PET-OMat) chose its cut and starting positions, from which r²SCAN relaxed it, with its middle held. A reconstruction may have been missed, and no other thickness was tried.", "The values leave out spin–orbit coupling.", "The remaining notes are on the crystal's structure and ground state.", "Without a U, r²SCAN can turn an insulating oxide or halide with moments into a metal.", "r²SCAN can give a metal moments that are too large, or that the real one lacks, and can choose the wrong order."], "caution": "Some of these results are doubtful; see the notes after them.", "structure": {"cell": {"a": 5.421, "b": 9.894, "c": 6.408}, "sites": [["Cu", "2a", 0, 0, 0], ["Cu", "4k", 0.25, 0.25, 0.7779], ["Sn", "2d", 0, 0, 0.5], ["F", "4g", 0, 0.1959, 0], ["F", "4h", 0, 0.2025, 0.5], ["F", "8l", 0.2506, 0.4827, 0.7221]], "relaxed_in": "r²SCAN", "starting_structure": "a calculated one from the Alexandria database", "slab": {"atoms": 72, "thickness_A": 14.3, "surface_cell": {"a": 5.64, "b": 12.82, "gamma": 90.0}}}, "values": {"surface_energy_J_per_m2": null, "work_function_eV": 5.36, "tensile_surface_stress_averaged_over_directions_N_per_m": -0.6, "outer_atoms_move_out_from_slab_middle_A": {"Cu": -1.08}, "moment_within_spheres_of_topmost_atoms_μB": {"Cu": 0.01}, "their_moment_within_spheres_in_the_crystal_μB": {"Cu": 0.26}}, "ground_state": {"method": "r²SCAN", "program": "dft", "energy_above_hull_meV_per_atom": 154, "magnetic_order": "ferromagnetic", "kind_of_order_is_decided_in_this_method": false}, "notes_on_the_results": {"notes": ["Relaxed in a learned potential, the crystal would itself distort in this face's cell. That may have lowered the surface energy by up to 0.18 J/m², so it isn't given as a value. The slab's free planes may have distorted too, so its other values are less sure.", "Relaxing moves Cu atoms by up to 2.0 Å, so the values are of a face that has rearranged, and may no longer end as it was cut.", "The atoms of so soft a crystal can stay where the learned potential left them, with forces under the limit, so the outer atoms' moves are unsure.", "Another cut of this face, which the learned potential puts about as low or lower, wasn't calculated to the end or failed a check.", "The remaining notes are on the crystal's structure and ground state.", "The magnetic order is undecided, since the lowest states are too close to rank with confidence."]}, "run_times": {"this_property": ["The learned potential PET-OMat, first guess at the structure, which DFT may not use (12 atoms): 13 s on 4 vCPUs (AMD EPYC).", "The learned potential PET-OMat, screening and relaxations of candidate slabs, 3 runs (at most 96 atoms): from 2.3 min (1 face) to 11 min (13 faces) on 16 vCPUs (AMD EPYC), summing to 16 min.", "r²SCAN relaxation in a fixed cell, 5 runs (spin-polarised, cell with vacuum): from 2.9 min (60 atoms, 20 k-points, 6 steps) to 7.3 min (72 atoms, 21 k-points, 7 steps) on 16 vCPUs, summing to 24 min.", "r²SCAN single point, 9 runs (spin-polarised): from 69 s (24 atoms, 660 k-points) to 6.3 min (72 atoms, 50 k-points, cell with vacuum) on 16 vCPUs, summing to 27 min.", "Together these used 18 vCPU-hours.", "These runs were for 5 cuts of its faces together."]}}